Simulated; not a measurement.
{"formula": "Mg5Au6Zn", "space_group": "Immm", "property": "plasma frequency and Fermi velocity", "method": {"name": "r²SCAN", "program": "The DFT code and BoltzTraP2 26.3.1", "known_error": "In our tests on 28 metals, its plasma frequencies missed the measured ones by 13% in the median and were mostly too high, most of all in the magnets Fe and FeSn, at 1.7 and 2.6 times the measured."}, "notes": ["BoltzTraP2 interpolated the bands from 9786 irreducible k-points. The sums over the Fermi surface are at 300 K, without spin–orbit coupling. The plasma frequency is Drude's, unscreened. All electrons are taken to have one mean free path λ, which isn't calculated. Correlations that make electrons heavier are left out."], "values": {"plasma_frequency_eV": 7.81, "rms_fermi_velocity_1e5_m_per_s": 12.6, "resistivity_times_mean_free_path_1e-16_ohm_m2": 10.5, "lowest_plasma_frequency_eV": 7.36, "highest_plasma_frequency_eV": 8.24, "resistivity_times_mean_free_path_along_best_axis_1e-16_ohm_m2": 9.56, "resistivity_times_mean_free_path_along_worst_axis_1e-16_ohm_m2": 11.7}, "structure": {"cell": {"a": 4.604, "b": 6.486, "c": 13.788}, "sites": [["Mg", "2a", 0, 0, 0], ["Mg", "4i", 0, 0, 0.3286], ["Mg", "4j", 0.5, 0, 0.166], ["Au", "4h", 0, 0.2409, 0.5], ["Au", "8l", 0, 0.2558, 0.1621], ["Zn", "2d", 0.5, 0, 0.5]], "relaxed_in": "r²SCAN", "starting_structure": "a calculated one from the Alexandria database"}, "ground_state": {"method": "r²SCAN", "program": "dft", "energy_above_hull_meV_per_atom": 3, "magnetic_order": "none"}, "notes_on_the_results": {"notes": ["The plasma frequency is 8.24 eV along b, 7.80 along a and 7.36 along c, with a root mean square of 7.81. On their own k-mesh, these sums have 0.25 states per eV and atom at the Fermi level.", "The resistivity times λ is 9.56 × 10⁻¹⁶ Ω m² along b, 10.3 along a and 11.7 along c, with a harmonic mean of 10.5."]}, "run_times": {"this_property": ["r²SCAN single point with band energies, 25 runs (12 atoms, 240 k-points): from 11 s (bands at 66 k-points) to 34 s (bands at 890 k-points) on 16 vCPUs (AMD EPYC), summing to 11 min.", "BoltzTraP2, band interpolation and Boltzmann transport, 4 runs (12 atoms): from 11 s (8 bands, 66 irreducible k-points) to 19 s (9 bands, 1,178 irreducible k-points) on 4 vCPUs (AMD EPYC), summing to 59 s.", "BoltzTraP2, band interpolation and Boltzmann transport, 2 runs (12 atoms, 9 bands): 49 s (3,306 irreducible k-points) and 6.7 min (9,786 irreducible k-points) on 32 vCPUs (AMD EPYC).", "Together these used 6.9 vCPU-hours."]}}